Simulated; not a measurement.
{"formula": "Hf3Ru5B2", "space_group": "P4/mbm", "property": "electric field gradients and quadrupole couplings", "method": {"name": "r²SCAN", "program": "dft", "known_error": "In our tests on 74 crystals, 83 quadrupole couplings of various elements lay typically 10% from the measured ones, and within 25% four times in five, though small ones can be far off."}, "notes": ["The gradients are for atoms at rest. Vzz is the tensor's principal value of largest size. A coupling is the size of eQVzz/h, for the isotope's tabulated quadrupole moment Q (Stone, IAEA, INDC(NDS)-0833, 2021). A site's number counts its element's sites in the structure's order.", "Spin–orbit coupling is left out, which can move the gradients at and beside Hf. In our tests it moved some heavy elements' by next to nothing, and Bi's in Bi₂Se₃ by over half."], "structure": {"cell": {"a": 9.45, "c": 3.111}, "sites": [["Hf", "2a", 0, 0, 0], ["Hf", "4g", 0.1754, 0.6754, 0], ["Ru", "2c", 0, 0.5, 0.5], ["Ru", "8j", 0.0724, 0.2205, 0.5], ["B", "4g", 0.3783, 0.8783, 0]], "relaxed_in": "r²SCAN", "starting_structure": "a guess, made by putting other elements into another crystal's structure, and relaxing or resizing it with learned potentials"}, "values": {"sites": {"Hf1": {"Vzz_1e21_V_per_m2": -2.96, "asymmetry": 0.0, "isotope": "177Hf", "quadrupole_coupling_size_MHz": 242, "highest_NQR_line_MHz": 51.8}, "Hf2": {"Vzz_1e21_V_per_m2": 7.23, "asymmetry": 0.52, "isotope": "177Hf", "quadrupole_coupling_size_MHz": 589, "highest_NQR_line_MHz": 123}, "Ru1": {"Vzz_1e21_V_per_m2": -8.73, "asymmetry": 0.27, "isotope": "101Ru", "quadrupole_coupling_size_MHz": 97.1, "highest_NQR_line_MHz": 28.7}, "Ru2": {"Vzz_1e21_V_per_m2": 1.5, "asymmetry": 0.57, "isotope": "101Ru", "quadrupole_coupling_size_MHz": 16.6, "highest_NQR_line_MHz": 4.72}, "B": {"Vzz_1e21_V_per_m2": 0.1, "asymmetry": 0.02, "Vzz_axis": "at right angles to c", "isotope": "11B", "quadrupole_coupling_size_MHz": 0.1, "highest_NQR_line_MHz": 0.05}}}, "ground_state": {"method": "r²SCAN", "program": "dft", "energy_above_hull_meV_per_atom": 0, "magnetic_order": "none"}, "notes_on_the_results": {"notes": ["Among the atoms of B, Vzz lies along 2 different directions.", "By Löwdin's projections, B's p orbital along the axis of Vzz holds 0.87 electrons, and the two across it 0.85 each on average. These counts move charge from anions to cations, so they compare only between sites with like neighbours, and to about 0.03 electron. In our tests an imbalance of under 0.2 electron followed the gradient poorly.", "At Hf1, Hf2, Ru1 and Ru2, a coarser mesh of k-points may change the gradient by up to a quarter, or by 0.04 × 10²¹ V/m² where it is small."]}, "run_times": {"this_property": ["r²SCAN single point with electric field gradients, 2 runs (20 atoms): 36 s (324 k-points) and 51 s (650 k-points) on 16 vCPUs (Intel Xeon).", "r²SCAN single point (20 atoms, 324 k-points): 40 s on 16 vCPUs (Intel Xeon).", "Together these used 34 vCPU-minutes."]}}